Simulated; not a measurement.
{"formula": "La3Mg3Zn8", "space_group": "Immm", "property": "orbital make-up of the electronic states", "method": {"name": "r²SCAN, with Löwdin's projections of the states", "program": "our DFT code", "known_error": "In our tests on 61 crystals, our DFT code and VASP agreed within 0.05 eV on a centre and 1 point on a share nine times in ten, but another choice of orbitals often changes a share by 10 to 60% of itself, and typically moves a centre by 0.1 eV, or by 0.3 for an early metal's d and 0.7 for a metal's p."}, "notes": ["Our DFT code projects the states on free atoms' orbitals, made orthogonal by Löwdin's method, and our own script averages over energy, so counts and shares are approximate.", "A shell's centre is the mean energy of the middle 80% of its filled states, over all its element's atoms, and its marks are the means around their 10% and 90% points. Its count includes its share of the bonds, so a formally empty shell has one too.", "In our tests against measurement (in arXiv:1505.05245 and arXiv:2007.11150), r²SCAN put the d states of Zn and Cd 1.6 to 3.2 eV too high.", "Energies are from the Fermi level, and states are counted down to −12 eV, or −17 for La 5d and Zn 3d. A shell may have gaps between its marks, so its centre is a mean and needn't be a level. Weight in a distant band can pull a mark far out, and the centre too.", "Densities of states are of both spins, and are converged to about 5%, except beside narrow peaks and in dips. Those at the Fermi level are averaged over about 0.1 eV, so beside a steep edge they take in its tail.", "The d shell of La is wide enough to take in part of the neighbours' states, so its weight in the filled states and at the Fermi level can be too high.", "The f shell of La is empty in the free atom, so its count is mixed in from other states, and its weight in the filled states and at the Fermi level depends much on the projection."], "caution": "Some of these results are doubtful; see the notes after them.", "values": {"filled_shells": {"La 5d": {"electrons_per_atom": 3.1, "centre_eV": -1.8, "lower_mark_eV": -5.3, "upper_mark_eV": -0.2}, "La 4f": {"electrons_per_atom": 0.2, "centre_eV": -1.16, "lower_mark_eV": -4.4, "upper_mark_eV": -0.1}, "Zn 3d": {"electrons_per_atom": 10.0, "centre_eV": -7.26, "lower_mark_eV": -7.6, "upper_mark_eV": -6.9}}, "states_at_the_fermi_level_per_eV_per_atom": 0.62, "mean_states_per_eV_per_atom_in_ranges_from_the_fermi_level": {"−1.5 to 0 eV": 0.56, "−0.3 to 0 eV": 0.66, "0 to 0.3 eV": 0.53, "0 to 1.5 eV": 0.44}, "shares_at_the_fermi_level_percent": {"La 5d": 48, "La 4f": 4, "Zn 3d": 1, "the rest": 47}, "states_at_the_fermi_level_per_eV_per_atom_of_its_element": {"La 5d": 1.38, "La 4f": 0.12, "Zn 3d": 0.009}}, "structure": {"cell": {"a": 4.589, "b": 9.156, "c": 14.001}, "sites": [["La", "2a", 0, 0, 0], ["La", "4i", 0, 0, 0.2959], ["Mg", "2d", 0.5, 0, 0.5], ["Mg", "4h", 0, 0.2033, 0.5], ["Zn", "8l", 0, 0.2718, 0.1467], ["Zn", "8l", 0, 0.3629, 0.3361]], "relaxed_in": "r²SCAN", "starting_structure": "a calculated one from the Alexandria database"}, "ground_state": {"method": "r²SCAN", "program": "our DFT code", "energy_above_hull_meV_per_atom": 6, "magnetic_order": "none"}, "notes_on_the_results": {"notes": ["Within 1.5 eV of the Fermi level the density of states, per eV and atom and averaged over about 0.1 eV, is highest (0.68) at −0.55 eV. Within 1.5 eV of the Fermi level it is lowest (0.30) at the lower end of that range.", "The rest of the states lies in shells that aren't named, such as most elements' outer s, or in no orbital, as between the atoms. At the Fermi level it is so large that the named shells are a poor description. Most metals' empty p shells aren't projected on, so their neighbours' counts and shares take in part of that weight."]}, "run_times": {"this_property": ["Our DFT code, r²SCAN single point with density of states (14 atoms, 9×9×9 k-mesh, 16×16×16 k-mesh for the density of states): 1.8 min on 16 vCPUs (AMD EPYC)."]}}